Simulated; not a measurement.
{"formula": "Zr3Au", "space_group": "Pm-3n", "property": "relaxed structure and ground state", "method": {"name": "PBEsol", "program": "VASP 6.6.1", "in_general": "The crystal is relaxed with density functional theory in VASP, a plane-wave PAW code, using PBEsol, a GGA functional, with spin. DFT starts from a learned potential's guess (PET-MAD or PET-OMat) where that lies near the starting structure, and from the starting structure too where the guess goes far. A few collinear magnetic orders are tried wherever a moment survives, and the relaxation keeps the starting symmetry unless such an order lowers it. All this is at 0 K, for perfectly ordered crystals, without zero-point energy, spin–orbit coupling, a Hubbard U or long-range dispersion forces. VASP gives the energies, forces and stresses, and our own optimiser moves the atoms and the cell, with the stress corrected for the finite cutoff."}, "structure": {"cell": {"a": 5.448}, "sites": [["Zr", "6c", 0.25, 0, 0.5], ["Au", "2a", 0, 0, 0]], "relaxed_in": "PBEsol", "starting_structure": "a measured one from the Crystallography Open Database", "before_relaxation": {"space_group": "Pm-3n", "cell": {"a": 5.486}, "sites": [["Zr", "6c", 0.25, 0, 0.5], ["Au", "2a", 0, 0, 0]]}}, "values": {"volume_Å3_per_atom": 20.21, "density_g_per_cm3": 9.67, "formation_energy_eV_per_atom": -0.394, "band_gap_eV": 0.0, "magnetic_order": "none"}, "measured": ["Measured at an unlisted temperature: a = 5.486 Å (Zeitschrift für Metallkunde 53, 433, 1962; COD 1510331). The relaxed volume is 2.1% smaller."], "notes_on_the_results": {"notes": ["Relaxed Zr₃Au: space group Pm-3n, 8 atoms in the primitive cell, 20.21 Å³ per atom, 9.67 g/cm³", "Neighbours: Zr has 10 Zr (2 at 2.72 and 8 at 3.34 Å) and 4 Au at 3.05 Å. Au has 12 Zr at 3.05 Å [icosahedron].", "Formation energy: −0.394 eV per atom, from hcp Zr (space group P6_3/mmc) and fcc Au (space group Fm-3m).", "Magnetism: no moments. No lower state came from starting with parallel or opposed spins.", "Band gap (PBEsol): none, so it is a metal. The density of states at the Fermi level, averaged over about 0.1 eV, is 1.08 per eV per atom."]}, "run_times": {"this_calculation": ["VASP, PBEsol single point, 6 runs (8 atoms): from 23 s (128 k-points, light settings) to 62 s (128 k-points, spin-polarised, light settings) on 16 vCPUs (AMD EPYC), summing to 4.3 min.", "VASP, PBEsol single point, 3 runs (16 atoms, spin-polarised, light settings): from 80 s (4×4×4 k-mesh) to 1.8 min (64 k-points) on 32 vCPUs, summing to 4.7 min.", "The learned potential PET-OMat, finite-difference Hessian to precondition DFT's relaxation (8 atoms): 8 s on 4 vCPUs (AMD EPYC).", "VASP, PBEsol relaxation (8 atoms, 128 k-points, 4 steps): 93 s on 16 vCPUs (AMD EPYC).", "VASP, PBEsol single point with band energies (8 atoms, 250 k-points, bands at 48 k-points): 81 s on 16 vCPUs (AMD EPYC).", "Together these used 4.4 vCPU-hours."]}}